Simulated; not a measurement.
{"formula": "U4Tc7Si6", "space_group": "Im-3m", "property": "surface energy and work function", "of": {"face": "(1 0 0)", "terminations": ["U4Tc2, with Si at 0.51 Å beneath it as cut", "Si, with Tc5Si4 at 1.54 Å beneath it as cut"]}, "method": {"name": "r²SCAN on a slab", "program": "dft", "known_error": "In our r²SCAN tests on four faces of Fe and Ni, work functions were 0.25 to 1.0 eV too low, and Fe's mean surface energy matched measurement; other magnets' are untested."}, "notes": ["The slab was started in the crystal's magnetic order, and no other was tried at the face.", "Its f electrons can settle in other orbitals than the crystal's, which isn't checked directly. In our tests that moved a metal's surface energy by about 0.1 J/m², and made an oxide's far too high.", "The surface stress is rough: in our test on one face of a metal, it went from 0.8 to 1.9 N/m with the mesh and the thickness.", "The moments are sizes, for each element's outermost atoms, however deep those lie. Each is within a sphere whose radius is about 0.4 of its atom's shortest bond, so a change in that bond at the face changes the value by that alone.", "The cut breaks 17.9 U–Si (2.94 Å), 11.9 U–Tc (2.90 Å), 8.9 Tc–Si (2.56 Å) and 6.0 Tc–Tc (2.90 Å) bonds per nm², for the two new faces together.", "The slab's two sides differ, so its energy and stress are their means, and any pair of numbers is in the order of the terminations.", "The slab is bare and stoichiometric. A learned potential (PET-OMat) chose its cut and starting positions, from which r²SCAN relaxed it, with its middle held. A reconstruction may have been missed, and no other thickness was tried.", "The values leave out spin–orbit coupling.", "The remaining notes are on the crystal's structure and ground state.", "A partly filled 5f shell has several states in r²SCAN, and a calculation can end in one that is up to 0.1 eV per atom above the lowest, with another gap and another ranking of the magnetic orders. In our tests, r²SCAN's volumes for metals with moments on uranium ran from 4% too small to 7% too large.", "DFT can miss strong correlation in the 5f bands of uranium, so the real states at the Fermi level may be quite different.", "r²SCAN can give a metal moments that are too large, or that the real one lacks, and can choose the wrong order."], "caution": "Some of these results are doubtful; see the notes after them.", "values": {"mean_surface_energy_J_per_m2": 2.31, "work_function_eV": [3.39, 4.79], "mean_tensile_surface_stress_averaged_over_directions_N_per_m": 3.0, "outer_atoms_move_out_from_slab_middle_A": [{"U": -0.04, "Tc": -0.02}, {"Si": -0.51}], "moment_within_spheres_of_topmost_atoms_μB": [{"U": 2.12}, {"U": 1.11}], "their_moment_within_spheres_in_the_crystal_μB": [{"U": 0.95}, {"U": 0.95}]}, "structure": {"cell": {"a": 8.198}, "sites": [["U", "8c", 0.25, 0.25, 0.25], ["Tc", "2a", 0, 0, 0], ["Tc", "12d", 0.25, 0, 0.5], ["Si", "12e", 0.3123, 0, 0]], "relaxed_in": "r²SCAN", "starting_structure": "a calculated one from the Materials Project", "slab": {"atoms": 51, "thickness_A": 12.3, "surface_cell": {"a": 8.2, "b": 8.2, "gamma": 90.0}}}, "ground_state": {"method": "r²SCAN", "program": "dft", "energy_above_hull_meV_per_atom": 0, "magnetic_order": "ferromagnetic"}, "notes_on_the_results": {"notes": ["Those differ slightly, which adds to the error of any difference between the runs, and can by itself fail a check.", "Another cut of this face gives 2.42 J/m², as the mean of its two sides.", "The remaining notes are on the crystal's structure and ground state.", "The ground state's moments on uranium are the spins alone, without the orbital moments that spin–orbit coupling brings. The real moments on uranium, and their order, may be quite different, and in many such metals they vanish.", "Spin–orbit coupling takes the ground state's density of states at the Fermi level from 0.49 to 0.72 per eV per atom. So large a change may come from a sharp peak, and is then unreliable.", "Spin–orbit coupling takes the ground state's largest spin moment from 0.98 to 0.58 μB."]}, "run_times": {"this_property": ["The learned potential PET-OMat, first guess at the structure, which DFT may not use (17 atoms): 12 s on 4 vCPUs (AMD EPYC).", "The learned potential PET-OMat, screening and relaxations of candidate slabs, 4 runs: from 53 s (at most 96 atoms, 1 face) to 1.7 min (at most 128 atoms, 1 face) on 16 vCPUs, summing to 5.7 min.", "r²SCAN relaxation in a fixed cell, 5 runs (spin-polarised, cell with vacuum): from 2.5 min (34 atoms, 36 k-points, 5 steps) to 24 min (68 atoms, 18 k-points, 9 steps) on 16 vCPUs, summing to 41 min.", "r²SCAN single point, with its SCF unconverged (85 atoms, 25 k-points, spin-polarised, cell with vacuum): 61 min on 16 vCPUs (AMD EPYC).", "r²SCAN single point (85 atoms, 25 k-points, spin-polarised, cell with vacuum): 3.5 h on 32 vCPUs (Intel Xeon).", "r²SCAN single point, 8 runs (spin-polarised): from 78 s (17 atoms, 768 k-points) to 9.0 min (68 atoms, 32 k-points, cell with vacuum) on 16 vCPUs, summing to 32 min.", "Together these used 148 vCPU-hours.", "These runs were for 5 cuts of its faces together."]}}